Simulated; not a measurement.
{"formula": "ScHfFe4", "space_group": "F-43m", "property": "Bader charges", "method": {"name": "r²SCAN, with Bader's analysis of the density", "program": "our DFT code", "known_error": "In our tests on over 100 crystals, our DFT code's and VASP's mean charges of an element differed by 0.01 e in the median, and by about 0.3 e at most, in perchlorates, where our DFT code's match a calculation with all the electrons."}, "notes": ["A Bader charge is not an oxidation state: in a salt it's usually smaller, and in an alloy it also counts how the atoms share the space.", "Our own script averages the atoms' charges, and gives any maximum of the density on a bond between two like atoms of a non-metal or metalloid to those atoms.", "Electrons between the atoms, as in an electride, count as an atom's unless the density has a maximum there.", "The values leave out spin–orbit coupling.", "The remaining notes are on the crystal's structure and ground state.", "r²SCAN can give a metal moments that are too large, or that the real one lacks, and can choose the wrong order."], "structure": {"cell": {"a": 7.032}, "sites": [["Sc", "4a", 0, 0, 0], ["Hf", "4c", 0.25, 0.25, 0.25], ["Fe", "16e", 0.6251, 0.6251, 0.6251]], "relaxed_in": "r²SCAN", "starting_structure": "a calculated one from the Alexandria database"}, "values": {"mean_charges_e": {"Sc": 1.44, "Hf": 1.23, "Fe": -0.67}, "mean_basin_volumes_Å3": {"Sc": 10.6, "Hf": 15.3, "Fe": 15.2}}, "ground_state": {"method": "r²SCAN", "program": "our DFT code", "energy_above_hull_meV_per_atom": 0, "magnetic_order": "ferrimagnetic"}, "run_times": {"this_property": ["Our DFT code, r²SCAN single point with Bader charges (6 atoms, 1,024 k-points, spin-polarised): 44 s on 4 vCPUs (AMD EPYC)."]}}